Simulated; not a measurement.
{"formula": "CaFe2(PO4)2(OH)", "space_group": "Pbam", "property": "band gap", "method": {"name": "HSE06, without phonons or spin–orbit coupling", "program": "dft", "known_error": "In our tests on 44 magnetic insulators of 3d metals, HSE06 missed the measured gap, mostly an edge of absorption, by 0.7 eV on average, and was usually too wide."}, "notes": ["Whether the gap is direct is judged in the zone of the magnetic cell, which is twice as large as the crystal's primitive cell and folds its bands.", "The remaining notes are on the crystal's structure and ground state.", "r²SCAN+U can choose the wrong magnetic order, or give one to a crystal that really has none."], "structure": {"cell": {"a": 9.552, "b": 10.821, "c": 6.421}, "sites": [["Ca", "4g", 0.0768, 0.2645, 0], ["Fe", "4e", 0, 0, 0.2624], ["Fe", "4h", 0.1608, 0.4447, 0.5], ["H", "4h", 0.1758, 0.118, 0.5], ["P", "4g", 0.2048, 0.5222, 0], ["P", "4h", 0.0877, 0.7554, 0.5], ["O", "4g", 0.1322, 0.0349, 0], ["O", "4g", 0.1475, 0.6517, 0], ["O", "4h", 0.0502, 0.615, 0.5], ["O", "4h", 0.1606, 0.0285, 0.5], ["O", "4h", 0.2524, 0.2736, 0.5], ["O", "8i", 0.0229, 0.8139, 0.3041], ["O", "8i", 0.1584, 0.4411, 0.1873]], "relaxed_in": "r²SCAN+U (U = 2.5 eV on Fe)", "starting_structure": "a measured one from the Crystallography Open Database"}, "values": {"band_gap_eV": 1.11, "gap_type": "direct", "least_direct_gap_eV": 1.11, "sizes_of_the_largest_moments_within_atomic_spheres_μB": {"Fe": 4.03}}, "ground_state": {"method": "r²SCAN+U", "program": "dft", "energy_above_hull_meV_per_atom": 0, "band_gap_eV": 0.65, "magnetic_order": "antiferromagnetic"}, "run_times": {"this_property": ["HSE06 single point, 2 runs (120 atoms, 4 k-points, spin-polarised): 2.6 to 2.9 min each on 32 vCPUs (AMD EPYC).", "PBEsol+U single point, 2 runs (120 atoms, 4 k-points, spin-polarised): 21 to 39 s each on 16 vCPUs (AMD EPYC).", "PBEsol+U search for the lowest filling of the orbitals (120 atoms, 4 k-points, spin-polarised, light settings): 8.2 min on 16 vCPUs (AMD EPYC).", "Together these used 5.4 vCPU-hours."]}}